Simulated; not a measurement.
{"material": "amorphous La₀.₈Si₀.₂O₀.₉₇N₀.₄₂ on monolayer MoS₂", "family": "amorphous insulators on monolayer channels", "design": {"channel": "MoS2", "host": "La", "guest": "Si", "share": 0.2, "nitrogen": 0.3}, "what": "one periodic stack of amorphous La₀.₈Si₀.₂O₀.₉₇N₀.₄₂ and monolayer MoS₂, with two interfaces", "formula": "La36Mo12H8N20O46S24Si9", "method": "A stack is periodic, with one perfect trigonal prismatic sheet of 12 formula units between the two faces of a film of the insulator. The film was melted and quenched alone by the learned potential PET-MAD, with every mass set to 25 u, and four hydrogens on each face, which extra anions balance (two H₂O in an oxide). Restraints kept it within 21 Å, the anions apart, and each hydrogen on an anion near its face. That potential, with D3's dispersion, laid the sheet on the film and set the stack's height. Then r²SCAN+rVV10 relaxed its atoms for up to about eight steps at Γ, and r²SCAN at one other k-point lined up the sheet and the film's middle by the potentials at their atoms. The insulator's edges are medians over 6 cells of the glass alone, which PET-MAD quenched and r²SCAN relaxed. They are from PBE0 with 1/ε∞ of exact exchange, in one snapshot of PET-MAD's zero-point and 300 K vibrations. The sheet is cut from the 2H crystal, as r²SCAN+rVV10 relaxes that. Its edges are the free sheet's in HSE06, each moved as spin–orbit coupling moves r²SCAN's. The code is our DFT code, but for the crystal, the spin–orbit shifts and the glass's ε∞, which are VASP's.", "check_against_measurements": {"summary": "This method failed its check, against 20 barriers for holes by photoemission on MoS₂ and WS₂ of one or more layers. A change of insulator was 1.31 eV off (root mean square), where 0.5 was allowed and predicting no change gives 1.28. The values were 1.0 eV off, and the worst, one each of TiO₂ and ZnO, 2.5 eV. Three changes of channel on silica were 0.95 eV off, against 0.57. Six conduction edges by internal photoemission were from 0.4 eV too low to 1.4 eV too high. These figures are from before hydrogen was tethered to the anions in the melt. The channel's gap, which the barrier for electrons subtracts, is unchecked, as are the density, the permittivity and the bonds.", "properties": {}}, "caveats": ["The barriers rest on the dipoles of the film's faces, which the potential and the assumed amount of hydrogen set, and the standard errors leave that out. The potential feels no long-range field, and nothing keeps a film unpolarised. So a stack's barriers are for the film's middle, between faces whose own can differ by 2 eV. An insulator that is grown on a sheet may meet it quite differently, and its screening of the sheet's gap isn't included.", "A stack has a gap if r²SCAN gives it over 0.3 eV at its one k-point. The others are averaged in, and the mean is unsound if they are the majority.", "By our own rule, a cell is partly crystallised if its cations' strongest Bragg peak is over half a perfect crystal's. Glassy ones have 0.15 to 0.4 of it, and some lie between.", "The hybrid's gaps of these glasses can miss those of real films by about 2 eV either way. Silica's is 9.9 eV against a measured 8.9 (Afanas'ev and Stesmans, 2000).", "The quick quench leaves defects in some films, such as molecules of water, or silicon with under four anions."], "this_stack": {"electron_barrier_ev": null, "hole_barrier_ev": null, "r2scan_gap_at_one_k_point_ev": 0.011}, "mean_of_all_stacks": {"electron_barrier_ev": null, "hole_barrier_ev": null, "percent_with_a_gap": 6.667}, "partly_crystallised": false, "strongest_bragg_peak_of_the_cations": 0.213, "closest_pair_across_without_hydrogen": {"atoms": "S–N", "angstrom": 2.87}, "hydrogens_on_no_anion": 0, "oxygens_with_two_or_more_hydrogens": 0, "silicons_with_under_four_anions": 0, "quench_ps": 14.4, "structure_from_learned_potential": {"lattice_angstrom": [[11.0, 0.0, 0.0], [-5.5, 9.526, 0.0], [0.0, 0.0, 25.96]], "sites_fractional": [["Mo", 0.2038, 0.6589, 0.057], ["S", 0.873, 0.3293, 0.9951], ["S", 0.8726, 0.3311, 0.1143], ["Mo", 0.3731, 0.9939, 0.0564], ["S", 0.04, 0.6611, 0.9961], ["S", 0.0372, 0.6604, 0.1164], ["Mo", 0.2077, 0.1627, 0.0559], ["S", 0.8716, 0.826, 0.9958], ["S", 0.8721, 0.8292, 0.116], ["Mo", 0.3719, 0.4945, 0.057], ["S", 0.041, 0.162, 0.9947], ["S", 0.0408, 0.1605, 0.1144], ["Mo", 0.5393, 0.8263, 0.0562], ["S", 0.2068, 0.4952, 0.9964], ["S", 0.2032, 0.4928, 0.1169], ["Mo", 0.5387, 0.3282, 0.0566], ["S", 0.2057, 0.9944, 0.9979], ["S", 0.2049, 0.9928, 0.1158], ["Mo", 0.7047, 0.6605, 0.0566], ["S", 0.3737, 0.33, 0.9965], ["S", 0.3724, 0.3277, 0.1169], ["Mo", 0.8738, 0.9946, 0.0547], ["S", 0.5383, 0.6593, 0.9964], ["S", 0.5393, 0.6624, 0.1169], ["Mo", 0.7058, 0.1619, 0.055], ["S", 0.3725, 0.8245, 0.998], ["S", 0.372, 0.8269, 0.1164], ["Mo", 0.8725, 0.4962, 0.0555], ["S", 0.5375, 0.1615, 0.9961], ["S", 0.5401, 0.1608, 0.1159], ["Mo", 0.0373, 0.8255, 0.0562], ["S", 0.7046, 0.4947, 0.9964], ["S", 0.7067, 0.4949, 0.1163], ["Mo", 0.0399, 0.3284, 0.0554], ["S", 0.7053, 0.9941, 0.9953], ["S", 0.7083, 0.9954, 0.1134], ["La", 0.0797, 0.855, 0.5721], ["La", 0.035, 0.385, 0.253], ["N", 0.7094, 0.1669, 0.3668], ["La", 0.9693, 0.5781, 0.8369], ["N", 0.8221, 0.8436, 0.3831], ["La", 0.1159, 0.7233, 0.3048], ["O", 0.9752, 0.8196, 0.7339], ["O", 0.7103, 0.5118, 0.44], ["O", 0.4023, 0.713, 0.4492], ["La", 0.201, 0.3592, 0.8346], ["La", 0.9181, 0.3028, 0.7284], ["O", 0.9741, 0.3104, 0.6378], ["O", 0.0463, 0.4782, 0.3363], ["N", 0.3332, 0.0518, 0.6011], ["O", 0.3685, 0.302, 0.6275], ["La", 0.6001, 0.6295, 0.8254], ["La", 0.5834, 0.2485, 0.6304], ["La", 0.799, 0.5239, 0.5194], ["O", 0.9655, 0.5514, 0.243], ["N", 0.433, 0.3636, 0.7875], ["O", 0.481, 0.927, 0.7606], ["N", 0.6271, 0.7057, 0.5185], ["La", 0.5342, 0.7381, 0.2677], ["La", 0.9145, 0.0778, 0.6199], ["O", 0.9119, 0.4911, 0.7491], ["La", 0.1145, 0.9811, 0.8824], ["La", 0.8266, 0.1415, 0.8722], ["N", 0.6713, 0.1909, 0.2574], ["O", 0.9859, 0.7654, 0.8767], ["Si", 0.5946, 0.0991, 0.767], ["La", 0.2559, 0.5238, 0.373], ["Si", 0.3869, 0.1993, 0.8112], ["O", 0.3759, 0.5876, 0.8495], ["Si", 0.2657, 0.2829, 0.4305], ["O", 0.2485, 0.1119, 0.2308], ["N", 0.0528, 0.9172, 0.3168], ["La", 0.6099, 0.6484, 0.4221], ["N", 0.2063, 0.49, 0.5436], ["Si", 0.7263, 0.0758, 0.2419], ["N", 0.2918, 0.8112, 0.6623], ["La", 0.6622, 0.3989, 0.7565], ["O", 0.7861, 0.7556, 0.2745], ["La", 0.3725, 0.4294, 0.7074], ["O", 0.5041, 0.0227, 0.463], ["La", 0.4534, 0.916, 0.3835], ["La", 0.8324, 0.4279, 0.3908], ["O", 0.6464, 0.3609, 0.3252], ["O", 0.4914, 0.7142, 0.3522], ["O", 0.1363, 0.1232, 0.5726], ["O", 0.8434, 0.8119, 0.5953], ["N", 0.6476, 0.1901, 0.7108], ["La", 0.5306, 0.8231, 0.6892], ["O", 0.1912, 0.9085, 0.4945], ["O", 0.7628, 0.9939, 0.2874], ["La", 0.1539, 0.5573, 0.6215], ["La", 0.0622, 0.8848, 0.4239], ["O", 0.6516, 0.8688, 0.8711], ["La", 0.9777, 0.0047, 0.2404], ["N", 0.5256, 0.169, 0.8081], ["Si", 0.2454, 0.1403, 0.6197], ["O", 0.194, 0.7208, 0.8002], ["La", 0.2839, 0.1793, 0.3229], ["La", 0.5629, 0.9008, 0.5194], ["Si", 0.7947, 0.832, 0.5347], ["La", 0.2085, 0.8712, 0.7385], ["La", 0.0706, 0.2658, 0.5113], ["O", 0.7414, 0.5362, 0.8283], ["N", 0.3076, 0.921, 0.8962], ["O", 0.9072, 0.8009, 0.5014], ["O", 0.742, 0.1118, 0.7913], ["O", 0.0598, 0.1938, 0.2969], ["O", 0.2531, 0.1271, 0.4146], ["N", 0.1389, 0.3113, 0.7482], ["O", 0.5904, 0.9409, 0.2144], ["O", 0.324, 0.8143, 0.5593], ["La", 0.0216, 0.0516, 0.754], ["La", 0.4221, 0.4999, 0.5595], ["O", 0.9971, 0.1024, 0.8457], ["O", 0.2856, 0.5011, 0.2781], ["O", 0.3875, 0.5949, 0.6413], ["N", 0.1061, 0.2738, 0.4211], ["Si", 0.6162, 0.1965, 0.3198], ["O", 0.0146, 0.627, 0.5696], ["La", 0.4005, 0.1423, 0.4997], ["N", 0.5803, 0.662, 0.7364], ["O", 0.3732, 0.3922, 0.3848], ["O", 0.1939, 0.7713, 0.3929], ["N", 0.8826, 0.154, 0.2093], ["O", 0.6104, 0.3106, 0.5441], ["La", 0.8872, 0.0998, 0.3661], ["O", 0.5181, 0.5039, 0.2376], ["O", 0.3462, 0.8031, 0.2778], ["La", 0.3996, 0.8066, 0.8423], ["N", 0.8209, 0.0008, 0.5327], ["N", 0.2248, 0.0652, 0.7936], ["O", 0.9852, 0.3611, 0.8504], ["O", 0.1367, 0.0695, 0.6675], ["La", 0.7815, 0.7109, 0.6843], ["O", 0.6461, 0.4643, 0.6683], ["Si", 0.3703, 0.9151, 0.6114], ["O", 0.5443, 0.9869, 0.6092], ["O", 0.875, 0.6407, 0.3387], ["N", 0.4356, 0.084, 0.3204], ["Si", 0.877, 0.7936, 0.3299], ["O", 0.9563, 0.4897, 0.4682], ["N", 0.3262, 0.322, 0.4912], ["O", 0.3521, 0.219, 0.8763], ["La", 0.4212, 0.0073, 0.2328], ["La", 0.7429, 0.5091, 0.2565], ["La", 0.1906, 0.665, 0.4893], ["O", 0.7957, 0.9459, 0.6875], ["H", 0.4827, 0.4736, 0.2032], ["H", 0.8736, 0.1814, 0.1729], ["H", 0.3445, 0.465, 0.2647], ["H", 0.2791, 0.1729, 0.201], ["H", 0.6463, 0.8403, 0.9066], ["H", 0.3893, 0.0046, 0.9138], ["H", 0.4337, 0.2737, 0.8972], ["H", 0.2558, 0.8515, 0.9251]]}, "structure_after_r2scan": {"lattice_angstrom": [[11.0, 0.0, 0.0], [-5.5, 9.526, 0.0], [0.0, 0.0, 25.96]], "sites_fractional": [["Mo", 0.2418, 0.6744, 0.0541], ["S", 0.9104, 0.3424, 0.9949], ["S", 0.9117, 0.3468, 0.1132], ["Mo", 0.4121, 0.0073, 0.0544], ["S", 0.0755, 0.6748, 0.9942], ["S", 0.0777, 0.6754, 0.1149], ["Mo", 0.2457, 0.1784, 0.0558], ["S", 0.9094, 0.8418, 0.9958], ["S", 0.9115, 0.8428, 0.1156], ["Mo", 0.4103, 0.5077, 0.0554], ["S", 0.0786, 0.1755, 0.9947], ["S", 0.0785, 0.1758, 0.1153], ["Mo", 0.5782, 0.8411, 0.0544], ["S", 0.2444, 0.5077, 0.9947], ["S", 0.2429, 0.509, 0.1149], ["Mo", 0.5771, 0.3427, 0.0555], ["S", 0.2444, 0.0117, 0.9969], ["S", 0.2449, 0.0071, 0.1145], ["Mo", 0.7433, 0.6744, 0.0557], ["S", 0.4116, 0.3428, 0.9955], ["S", 0.4115, 0.343, 0.116], ["Mo", 0.9117, 0.01, 0.0552], ["S", 0.5773, 0.673, 0.995], ["S", 0.5766, 0.6753, 0.1156], ["Mo", 0.7441, 0.1739, 0.0549], ["S", 0.4127, 0.8405, 0.9951], ["S", 0.4096, 0.839, 0.1139], ["Mo", 0.9103, 0.512, 0.0545], ["S", 0.578, 0.176, 0.9949], ["S", 0.5778, 0.1742, 0.1149], ["Mo", 0.0767, 0.8399, 0.055], ["S", 0.7421, 0.5088, 0.9951], ["S", 0.7438, 0.5086, 0.1157], ["Mo", 0.0782, 0.3417, 0.0547], ["S", 0.7461, 0.0097, 0.995], ["S", 0.7426, 0.0053, 0.1133], ["La", 0.075, 0.861, 0.5677], ["La", 0.0154, 0.383, 0.2531], ["N", 0.7041, 0.1637, 0.3654], ["La", 0.9433, 0.5605, 0.8431], ["N", 0.8081, 0.8353, 0.3819], ["La", 0.1052, 0.7249, 0.3011], ["O", 0.9575, 0.8105, 0.7343], ["O", 0.6839, 0.5002, 0.4393], ["O", 0.4026, 0.7265, 0.4526], ["La", 0.2041, 0.37, 0.8368], ["La", 0.8983, 0.2924, 0.729], ["O", 0.9558, 0.3133, 0.6408], ["O", 0.0228, 0.4718, 0.3344], ["N", 0.3228, 0.0538, 0.6033], ["O", 0.3574, 0.3056, 0.6282], ["La", 0.6439, 0.6705, 0.8322], ["La", 0.5695, 0.2487, 0.6327], ["La", 0.7853, 0.5311, 0.5179], ["O", 0.9489, 0.5506, 0.2384], ["N", 0.3694, 0.3048, 0.7799], ["O", 0.4673, 0.9166, 0.764], ["N", 0.6219, 0.7008, 0.5192], ["La", 0.5129, 0.7307, 0.2666], ["La", 0.9052, 0.0794, 0.6192], ["O", 0.8824, 0.4763, 0.7588], ["La", 0.0921, 0.9628, 0.8858], ["La", 0.8289, 0.1403, 0.8745], ["N", 0.6831, 0.1948, 0.2553], ["O", 0.9296, 0.7571, 0.8693], ["Si", 0.5806, 0.089, 0.771], ["La", 0.2324, 0.5231, 0.3719], ["Si", 0.3578, 0.1626, 0.8128], ["O", 0.4028, 0.5876, 0.8547], ["Si", 0.2592, 0.2881, 0.4263], ["O", 0.2614, 0.1209, 0.23], ["N", 0.0224, 0.8917, 0.3111], ["La", 0.5957, 0.6495, 0.4229], ["N", 0.1965, 0.4902, 0.5424], ["Si", 0.7313, 0.0739, 0.239], ["N", 0.2765, 0.8082, 0.6647], ["La", 0.6341, 0.3871, 0.7612], ["O", 0.7421, 0.7275, 0.2756], ["La", 0.3745, 0.4445, 0.7059], ["O", 0.5061, 0.0332, 0.4675], ["La", 0.4475, 0.9204, 0.3885], ["La", 0.8137, 0.4241, 0.3901], ["O", 0.6149, 0.3393, 0.3224], ["O", 0.468, 0.7252, 0.3494], ["O", 0.1286, 0.126, 0.5729], ["O", 0.8399, 0.8134, 0.5939], ["N", 0.6387, 0.1843, 0.7153], ["La", 0.5239, 0.8295, 0.6892], ["O", 0.1878, 0.9167, 0.4893], ["O", 0.7733, 0.9991, 0.285], ["La", 0.1431, 0.5585, 0.6189], ["La", 0.0575, 0.8925, 0.4177], ["O", 0.6438, 0.8793, 0.8806], ["La", 0.9974, 0.0214, 0.2433], ["N", 0.5067, 0.1536, 0.8122], ["Si", 0.2359, 0.1427, 0.6205], ["O", 0.1759, 0.6764, 0.8066], ["La", 0.3463, 0.2293, 0.3183], ["La", 0.5493, 0.8958, 0.5225], ["Si", 0.7879, 0.8335, 0.5339], ["La", 0.1741, 0.8226, 0.7429], ["La", 0.063, 0.2649, 0.5089], ["O", 0.7014, 0.5044, 0.8371], ["N", 0.2729, 0.8808, 0.8987], ["O", 0.901, 0.8072, 0.4985], ["O", 0.7281, 0.1034, 0.7961], ["O", 0.0707, 0.2049, 0.2969], ["O", 0.2528, 0.1398, 0.4051], ["N", 0.1277, 0.3157, 0.7498], ["O", 0.5944, 0.9389, 0.2122], ["O", 0.3051, 0.8159, 0.5615], ["La", 0.0351, 0.0555, 0.7535], ["La", 0.4135, 0.4963, 0.5576], ["O", 0.005, 0.1079, 0.8482], ["O", 0.2668, 0.5087, 0.2762], ["O", 0.3898, 0.6057, 0.6406], ["N", 0.1001, 0.2821, 0.4191], ["Si", 0.6131, 0.1842, 0.3162], ["O", 0.0042, 0.6283, 0.5671], ["La", 0.3956, 0.1505, 0.5], ["N", 0.5781, 0.6601, 0.7429], ["O", 0.371, 0.4092, 0.3837], ["O", 0.1851, 0.7663, 0.3894], ["N", 0.8863, 0.1517, 0.205], ["O", 0.5934, 0.3252, 0.5494], ["La", 0.8856, 0.1015, 0.3644], ["O", 0.4736, 0.4471, 0.2489], ["O", 0.3176, 0.7908, 0.2566], ["La", 0.3904, 0.788, 0.8435], ["N", 0.8089, 0.9998, 0.5338], ["N", 0.2015, 0.0164, 0.7992], ["O", 0.9871, 0.3665, 0.8611], ["O", 0.1267, 0.0746, 0.6685], ["La", 0.7691, 0.7117, 0.6831], ["O", 0.6251, 0.4595, 0.6745], ["Si", 0.3552, 0.915, 0.614], ["O", 0.5292, 0.9847, 0.6126], ["O", 0.8501, 0.6238, 0.3357], ["N", 0.4328, 0.0671, 0.3144], ["Si", 0.8485, 0.7763, 0.3274], ["O", 0.944, 0.499, 0.4646], ["N", 0.314, 0.3186, 0.4883], ["O", 0.3313, 0.201, 0.8764], ["La", 0.4189, 0.0035, 0.2257], ["La", 0.7284, 0.5021, 0.2561], ["La", 0.1777, 0.6667, 0.4882], ["O", 0.7837, 0.9462, 0.6871], ["H", 0.4347, 0.4165, 0.2147], ["H", 0.8813, 0.1982, 0.1721], ["H", 0.3048, 0.4477, 0.2677], ["H", 0.2875, 0.1849, 0.201], ["H", 0.629, 0.8461, 0.9158], ["H", 0.358, 0.9712, 0.9118], ["H", 0.4199, 0.2592, 0.8935], ["H", 0.2343, 0.8174, 0.9303]]}, "definitions": "The barrier for holes is the channel's valence edge less the insulator's, and that for electrons is the insulator's conduction edge less the channel's. By our own rule, the glass's valence edge passes over one filled level for every 20 anions, which in oxides usually puts it 0.2 to 0.7 eV under the highest, and with nitrogen can put it further. Its conduction edge passes over up to as many empty levels that are spread over fewer than ten atoms.", "notes_on_the_results": {"why_null": "Most of this design's stacks have no gap, so charge can cross their interfaces and pin the line-up. The mean barriers are left null, as are those of each stack with no gap."}, "run_times": ["r²SCAN and HSE06 on the channel in our DFT code, 2 runs (3 to 12 atoms): 8 to 30 s each on 16 vCPUs (AMD EPYC, Intel Xeon).", "melt, quench and vibrations of the glass with PET-MAD, 6 runs (98 atoms): 1,778 to 2,466 s each on 4 vCPUs (AMD EPYC).", "r²SCAN relaxation of the glass in our DFT code, 6 runs (98 atoms): 191 to 949 s each on 16 vCPUs (AMD EPYC, Intel Xeon).", "levels of the glass in our DFT code, once with HSE06 and twice with dielectric-dependent PBE0, 6 runs (98 atoms): 305 to 619 s each on 16 vCPUs (AMD EPYC, Intel Xeon).", "melt and quench of the film with PET-MAD, 16 runs (119 atoms): 1,715 to 2,528 s each on 4 vCPUs (AMD EPYC).", "relaxation of the sheet on the film with PET-MAD and D3, 16 runs (155 atoms): 353 to 693 s each on 4 vCPUs (AMD EPYC).", "r²SCAN+rVV10 relaxation of the stack in our DFT code, 15 runs (155 atoms): 92 to 484 s each on 16 vCPUs (AMD EPYC, Intel Xeon).", "r²SCAN+rVV10 relaxation of the stack in our DFT code, with no result as it stopped with an error, 2 runs: 396 to 508 s each on 16 vCPUs (AMD EPYC)."]}